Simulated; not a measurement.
{"material": "amorphous Hf₅₀Si₂₃Lu₁₆Al₁₁ oxide", "nominal_atomic_percent": {"Al": 3.84, "Hf": 17.45, "Lu": 5.58, "O": 65.1, "Si": 8.03}, "how_its_cells_were_made": "The learned potential PET-MAD-S 1.6 cooled 6 melts of about 101 atoms (starting temperature 4300 to 4500 K) at 95 to 99 K/ps, with its pressure corrected to DFT's, to 45% of their starting temperature, and then to 300 K in a few ps. VASP, in r²SCAN+rVV10 without spin, then relaxed each glass's atoms and volume at 0 K. Springs kept the hot anions from pairing. So fast a quench leaves more disorder than a real glass has, and the composition may really crystallise or unmix.", "cells": 6, "density": {"method": "The volume that VASP's r²SCAN+rVV10 gave after the learned potential's quench.", "known_error": "It was 4% from the measured density (root mean square) in 45 oxide glasses and dense films.", "g_per_cm3": 7.0}, "thermal_conductivity": {"method": "Calculated by the harmonic theory of Allen and Feldman, in r²SCAN+rVV10 without spin, by our plane-wave PAW DFT code. That relaxed each cell's atoms again at its volume, to 0.003 eV/Å, and found its force constants by perturbation theory, at 500 eV and Γ. They were interpolated to 4×4×4 wavevectors, with the long-ranged forces of the Born charges. A mode's diffusivity sums its couplings to the others by the heat flux, and we gave that sum's delta function a Gaussian's standard deviation of 1.2 to 1.3 meV, which is four spacings of the lower half of the modes. The modes have Bose–Einstein statistics, and the structure is frozen at every temperature. Anharmonicity, the long free paths of sound waves, any electrons' heat and a film's interfaces are left out.", "known_error": "It usually reads low, and it failed its check on films. For about 55 bulk oxide glasses at room temperature, it gave a median 0.8 of the measured value, and 0.65 to 1.1 for eight in ten. About a quarter of those were measured as diffusivities, which we multiplied by our own heat capacities. For 19 oxide and nitride films the median was 0.8 too, but that range was 0.5 to 1.6, and it predicted the changes between one laboratory's films no better than assuming none. In–Zn and In–Ga–Zn oxides read 0.45 to 0.75, and no oxide of Hf or Zr could be checked. Other temperatures are nearly unchecked, and the cold values can be much lower still, as Si₃N₄'s was at 100 K.", "numerical_tests": "In tests on three to fourteen oxide cells each, other k-points, a higher cutoff or HSE06 moved the value at 300 K by under 2%. Twice the atoms moved Al₂O₃'s by 2%, and SiO₂'s by −1 ± 8%. VASP's force constants, with our own sum, agreed within 3% in two cells.", "cautions": ["Some of these results are doubtful; see the notes after them."], "at_300_k_w_per_m_k": 0.651, "its_standard_error_over_the_cells": 0.02, "by_cell_at_300_k_w_per_m_k": {"1": 0.636, "2": 0.68, "3": 0.728, "4": 0.612, "5": 0.655, "6": 0.593}, "thermal_diffusivity_at_300_k_mm2_per_s": 0.286, "by_temperature_w_per_m_k": {"100 K": 0.324, "150 K": 0.442, "200 K": 0.533, "250 K": 0.601, "300 K": 0.651, "400 K": 0.716, "500 K": 0.753, "600 K": 0.777}, "notes_on_the_results": {"cautions": ["In cells 4 and 5, some interpolated modes away from Γ are imaginary, and are left out.", "In cell 4, halving or doubling the Gaussian changes the value at 100 K by 11%."]}}, "minimum_thermal_conductivity": {"method": "Cahill and Pohl's formula, for comparison, with the speeds of sound from Voigt's averages of VASP's r²SCAN+rVV10 elastic constants. For those a learned potential proposed how the ions follow a strain.", "known_error": "For about 75 oxides and nitrides, the value at 300 K was a median 1.0 times the measured one, and 0.7 to 1.6 for eight in ten. Such cells' Young's moduli average about a fifth under the measured ones, so the speeds are probably a tenth low.", "longitudinal_and_transverse_speeds_km_per_s": [4.62, 2.5], "at_300_k_w_per_m_k": 0.88, "at_high_temperature_w_per_m_k": 0.97}, "thermodynamics": {"method": "Our harmonic sums over the same r²SCAN+rVV10 modes of our DFT code, at constant volume.", "known_error": "They weren't checked against measurements. They leave out anharmonicity, expansion, the glass transition and the configurational entropy.", "heat_capacity_j_per_g_k": {"100 K": 0.133, "150 K": 0.199, "200 K": 0.252, "250 K": 0.293, "300 K": 0.325, "400 K": 0.368, "500 K": 0.394, "600 K": 0.411}, "vibrational_entropy_at_300_k_j_per_k_and_mole_of_atoms": 18.7, "zero_point_energy_mev_per_atom": 77.3}, "vibrations": {"method": "Our sums over the same harmonic r²SCAN+rVV10 modes and Allen–Feldman diffusivities of our DFT code, with the cells pooled. A participation ratio is 1 where all atoms share a mode's energy equally.", "known_error": "They weren't checked against measurements. In four cells of various glasses, VASP's wavenumbers agreed within about 5 cm⁻¹ (root mean square). So small a cell describes the lowest band poorly, and overstates a localised mode's participation ratio.", "columns": ["per cent of the modes", "their mean diffusivity in mm²/s", "per cent of the conductivity at 300 K", "their mean participation ratio at Γ", "per cent of the infrared intensity at Γ, by the Born charges of every cell"], "by_wavenumber_per_cm": {"0 to 100": [9.5, 0.505, 23.4, 0.2, 0.6], "100 to 200": [16.8, 0.307, 24.3, 0.28, 3.9], "200 to 300": [13.8, 0.231, 14.0, 0.35, 10.0], "300 to 400": [13.1, 0.243, 12.4, 0.33, 15.6], "400 to 500": [12.8, 0.254, 11.1, 0.33, 16.0], "500 to 600": [11.2, 0.245, 7.8, 0.3, 14.4], "600 to 700": [6.8, 0.254, 4.0, 0.23, 9.2], "700 to 800": [4.7, 0.168, 1.5, 0.13, 6.2], "800 to 900": [4.1, 0.102, 0.6, 0.08, 7.3], "900 to 1000": [4.5, 0.128, 0.6, 0.09, 9.6], "1000 to 1100": [2.6, 0.142, 0.3, 0.06, 6.3], "1100 to 1200": [0.2, 0.212, 0.0, 0.06, 1.0]}}, "dielectric_response": {"method": "Perturbation theory in r²SCAN+rVV10 by our DFT code, on a shifted 2×2×2 mesh, with the ions' part from the harmonic modes at Γ. One soft mode can dominate that part in a cell, so these are medians over every cell.", "known_error": "These weren't themselves checked against measurements. In 356 oxide cells both constants were a median 2% above those of a method in VASP, whose static constant erred by about 25% against measured oxides. That one was 1.6 to 1.8 times too high for five of nine films with much La or Zr, and only 0.4 to 0.6 of the four highest measured constants, those of Nb₂O₅, SrTa₂O₆, LaLuO₃ and a bismuth borate.", "electronic_dielectric_constant": 3.49, "static_dielectric_constant": 12.8, "mean_born_charges_e": {"Al": 2.88, "Hf": 4.68, "Lu": 3.66, "O": -2.16, "Si": 3.45}}, "run_times": ["r²SCAN+rVV10 relaxation, perturbation theory with a field and Allen–Feldman sums in our DFT code, 6 runs (98 to 103 atoms): 523 to 901 s each on 16 vCPUs (AMD EPYC)."]}